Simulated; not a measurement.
{"formula": "Ag2CuGaF6", "space_group": "P2_1/c", "property": "magnetic ground state among collinear orders", "method": {"name": "r²SCAN", "program": "dft", "known_error": "On oxides and halides that come out as metals without a U in our tests, it told rightly whether a magnet has a net moment or is an antiferromagnet in 25 of 44, and gave moments to 32 of 38 that have no magnetic order. Its competing phases and elements may have used any of our builds. Put on one zero, their energies agreed within 0.13 meV per atom in nine of ten, but about one magnetic run in fifty ended in another state."}, "notes": ["The moments are spins alone, and a site's is that within a sphere whose radius is about 0.4 of its atom's shortest bond.", "Without a U, r²SCAN can turn an insulating oxide or halide with moments into a metal.", "r²SCAN can give a metal moments that are too large, or that the real one lacks, and can choose the wrong order."], "caution": "Some of these results are doubtful; see the notes after them.", "structure": {"cell": {"a": 5.593, "b": 5.463, "c": 10.046, "beta": 124.26}, "sites": [["Ag", "4e", 0.2573, 0.0392, 0.7474], ["Cu", "2a", 0, 0, 0], ["Ga", "2d", 0.5, 0, 0.5], ["F", "4e", 0.197, -0.0019, 0.2784], ["F", "4e", 0.2741, 0.6953, 0.0478], ["F", "4e", 0.343, 0.2126, 0.0313]], "relaxed_in": "r²SCAN", "starting_structure": "a calculated one from the Alexandria database"}, "values": {"magnetic_order": "ferromagnetic", "kind_of_order_is_decided_in_this_method": true, "net_moment_μB_per_formula_unit": 0.13, "magnetisation_T": 0.012, "site_moments_μB": {"Cu": 0.12}, "spin_polarisation_at_fermi_level_percent": -87, "list_of_orders": [{"order": "parallel spins", "energy_meV_per_magnetic_atom": 0}, {"order": "no moments", "energy_meV_per_magnetic_atom": 9.9}]}, "ground_state": {"method": "r²SCAN", "program": "dft", "energy_above_hull_meV_per_atom": 111}, "notes_on_the_results": {"notes": ["By their coarse meshes of k-points, the list's energies can be several meV off.", "The polarisation is averaged over about 0.1 eV, and is negative since it favours the minority spin.", "This is the lowest state found from eight collinear starts. The list's distances and energies, per Cu, are from rougher runs with fewer k-points, on the structure relaxed from parallel spins. With the two compared states relaxed and with the full k-points, the best other state lies 6.1 meV per Cu higher."]}}